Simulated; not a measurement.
{"formula": "ScPd2Zn10", "space_group": "Fmmm", "property": "orbital make-up of the electronic states", "method": {"name": "r²SCAN, with Löwdin's projections of the states", "program": "our DFT code", "known_error": "In our tests on 61 crystals, our DFT code and VASP agreed within 0.05 eV on a centre and 1 point on a share nine times in ten, but another choice of orbitals often changes a share by 10 to 60% of itself, and typically moves a centre by 0.1 eV, or by 0.3 for an early metal's d and 0.7 for a metal's p."}, "notes": ["Our DFT code projects the states on free atoms' orbitals, made orthogonal by Löwdin's method, and our own script averages over energy, so counts and shares are approximate.", "A shell's centre is the mean energy of the middle 80% of its filled states, over all its element's atoms, and its marks are the means around their 10% and 90% points. Its count includes its share of the bonds, so a formally empty shell has one too.", "In our tests against measurement (in arXiv:1505.05245 and arXiv:2007.11150), r²SCAN put the d states of Zn and Cd 1.6 to 3.2 eV too high.", "Energies are from the Fermi level, and states are counted down to −12 eV, or −17 for Sc 3d and Zn 3d. A shell may have gaps between its marks, so its centre is a mean and needn't be a level. Weight in a distant band can pull a mark far out, and the centre too.", "Densities of states are of both spins, and are converged to about 5%, except beside narrow peaks and in dips. Those at the Fermi level are averaged over about 0.1 eV, so beside a steep edge they take in its tail.", "The d shell of Sc is wide enough to take in part of the neighbours' states, so its weight in the filled states and at the Fermi level can be too high."], "caution": "Some of these results are doubtful; see the notes after them.", "structure": {"cell": {"a": 5.29, "b": 12.099, "c": 12.305}, "sites": [["Sc", "4a", 0, 0, 0], ["Pd", "8d", 0.25, 0, 0.25], ["Zn", "8e", 0.25, 0.25, 0], ["Zn", "16m", 0, 0.1072, 0.3941], ["Zn", "16m", 0, 0.1722, 0.1753]], "relaxed_in": "r²SCAN", "starting_structure": "a calculated one from the Alexandria database"}, "values": {"filled_shells": {"Sc 3d": {"electrons_per_atom": 2.1, "centre_eV": -1.59, "lower_mark_eV": -5.6, "upper_mark_eV": -0.1}, "Pd 4d": {"electrons_per_atom": 9.5, "centre_eV": -3.44, "lower_mark_eV": -5.5, "upper_mark_eV": -1.8}, "Zn 3d": {"electrons_per_atom": 10.0, "centre_eV": -7.59, "lower_mark_eV": -8.3, "upper_mark_eV": -7.1}}, "states_at_the_fermi_level_per_eV_per_atom": 0.41, "mean_states_per_eV_per_atom_in_ranges_from_the_fermi_level": {"−1.5 to 0 eV": 0.37, "−0.3 to 0 eV": 0.43, "0 to 0.3 eV": 0.36, "0 to 1.5 eV": 0.33}, "shares_at_the_fermi_level_percent": {"Sc 3d": 29, "Pd 4d": 10, "Zn 3d": 2, "the rest": 60}, "states_at_the_fermi_level_per_eV_per_atom_of_its_element": {"Sc 3d": 1.57, "Pd 4d": 0.26, "Zn 3d": 0.009}}, "ground_state": {"method": "r²SCAN", "program": "our DFT code", "energy_above_hull_meV_per_atom": 76, "magnetic_order": "none"}, "notes_on_the_results": {"notes": ["Within 1.5 eV of the Fermi level the density of states, per eV and atom and averaged over about 0.1 eV, is highest (0.44) at −0.15 eV. Within 1.5 eV of the Fermi level it is lowest (0.26) at +1.25 eV.", "The rest of the states lies in shells that aren't named, such as most elements' outer s, or in no orbital, as between the atoms. At the Fermi level it is so large that the named shells are a poor description. Most metals' empty p shells aren't projected on, so their neighbours' counts and shares take in part of that weight."]}, "run_times": {"this_property": ["Our DFT code, r²SCAN single point with density of states (13 atoms, 8×8×8 k-mesh, 15×15×15 k-mesh for the density of states): 36 s on 16 vCPUs (AMD EPYC)."]}}